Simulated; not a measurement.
{"formula": "Se", "space_group": "C222_1", "property": "electronic permittivity and Born charges", "method": {"name": "HSE06 perturbation theory, with the ions held, on the structure from r²SCAN+rVV10", "program": "dft", "known_error": "In our tests of HSE06 on 19 crystals without moments, the electronic permittivity was typically 2% from the measured one, and at worst 35% too low."}, "notes": ["The indices and the reflectance, at normal incidence, hold well below the gap and above the vibrations, and the polarisability is by Clausius and Mossotti's relation. A single permittivity is a mean over directions, and the single index and the reflectance follow from the mean electronic permittivity. The principal indices are listed lowest first, and the birefringence is their spread.", "Tensors have x along a and y in the plane of a and b, and a Born tensor is that of the atom at its site's listed position, with a row for each direction of the field.", "The structure's stability wasn't tested in HSE06.", "The remaining notes are on the crystal's structure and ground state.", "The gap in r²SCAN+rVV10 is typically 20 to 30% too narrow, by our tests."], "caution": "Some of these results are doubtful; see the notes after them.", "values": {"electronic_permittivity": 7.07, "refractive_index": 2.66, "principal_refractive_indices": [2.421, 2.581, 2.948], "birefringence": 0.527, "reflectance_below_the_gap": 0.206, "electronic_polarisability_Å3_per_formula_unit": 4.67, "electronic_permittivity_tensor": [[6.66, 0, 0], [0, 5.86, 0], [0, 0, 8.69]], "born_charges_e": [{"site": "Se", "mean": 0.0, "tensor": [[0, -0.08, 0.1], [-0.48, 0, 0.56], [-0.13, 0.17, 0]]}]}, "measured": ["Measured on Se (amorphous): electronic permittivity 6.6 (298 K).", "Measured on Se (red amorphous): refractive index 2.92.", "Measured on Se (amorphous): refractive index 2.46 (long-wavelength limit).", "Measured on Se (trigonal, P3121): size of the birefringence 1.04."], "structure": {"cell": {"a": 5.477, "b": 8.502, "c": 5.02}, "sites": [["Se", "8c", 0.1933, 0.1049, 0.1689]], "relaxed_in": "r²SCAN+rVV10", "starting_structure": "a calculated one from the Alexandria database"}, "ground_state": {"method": "r²SCAN+rVV10", "program": "dft", "energy_above_hull_meV_per_atom": 39, "magnetic_order": "none"}, "notes_on_the_results": {"notes": ["Those differ slightly, which adds to the error of any difference between the runs, and can by itself fail a check.", "The field's first k-mesh was too coarse, so HSE06's response is from a finer one.", "Where the gap without exact exchange is narrow or closed, as it is here, HSE06's electronic permittivity can be far off.", "The remaining notes are on the crystal's structure and ground state.", "The crystal's relaxation began in space group P2_1 with 4 atoms in the primitive cell, and ended within 0.03 Å of the higher symmetry of space group C222_1.", "Another structure of this formula, a measured one (COD 9008579) in space group P3_221, lies 39 meV per atom below the crystal."]}, "run_times": {"this_property": ["HSE06 single point (4 atoms, 36 k-points): 8 s on 16 vCPUs (AMD EPYC).", "HSE06 DFPT permittivity and Born charges with their ground state (4 atoms, 36 k-points): 3.6 min on 16 vCPUs (Intel Xeon).", "r²SCAN DFPT permittivity and Born charges with their ground state (4 atoms, 36 k-points): 63 s on 4 vCPUs (Intel Xeon).", "r²SCAN DFPT permittivity and Born charges with their ground state (4 atoms, 128 k-points, 336-point k-mesh for the density and further k-points of its own for the field's response): 75 s on 4 vCPUs (Intel Xeon).", "HSE06 DFPT permittivity and Born charges with their ground state (4 atoms, 180 k-points, further k-points of its own for the field's response): 66 s on 32 vCPUs (AMD EPYC).", "Together these used 1.7 vCPU-hours."]}}